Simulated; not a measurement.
{"formula": "MgPdAuSn", "space_group": "F-43m", "property": "orbital make-up of the electronic states", "method": {"name": "r²SCAN, with Löwdin's projections of the states", "program": "our DFT code", "known_error": "In our tests on 61 crystals, our DFT code and VASP agreed within 0.05 eV on a centre and 1 point on a share nine times in ten, but another choice of orbitals often changes a share by 10 to 60% of itself, and typically moves a centre by 0.1 eV, or by 0.3 for an early metal's d and 0.7 for a metal's p."}, "notes": ["Our DFT code projects the states on free atoms' orbitals, made orthogonal by Löwdin's method, and our own script averages over energy, so counts and shares are approximate.", "A shell's centre is the mean energy of the middle 80% of its filled states, over all its element's atoms, and its marks are the means around their 10% and 90% points. Its count includes its share of the bonds, so a formally empty shell has one too.", "Energies are from the Fermi level, and states are counted down to −12 eV, or −17 for Sn 5s and Sn 5p. A shell may have gaps between its marks, so its centre is a mean and needn't be a level. Weight in a distant band can pull a mark far out, and the centre too.", "Densities of states are of both spins, and are converged to about 5%, except beside narrow peaks and in dips. Those at the Fermi level are averaged over about 0.1 eV, so beside a steep edge they take in its tail.", "The rest of the states lies in shells that aren't named, such as most elements' outer s, or in no orbital, as between the atoms. Most metals' empty p shells aren't projected on, so their neighbours' counts and shares take in part of that weight.", "These states are calculated without spin–orbit coupling, which would split Au 5d and Sn 5p."], "values": {"filled_shells": {"Pd 4d": {"electrons_per_atom": 9.6, "centre_eV": -3.17, "lower_mark_eV": -4.8, "upper_mark_eV": -1.8}, "Au 5d": {"electrons_per_atom": 9.7, "centre_eV": -5.47, "lower_mark_eV": -6.4, "upper_mark_eV": -3.7}, "Sn 5s": {"electrons_per_atom": 1.6, "centre_eV": -8.02, "lower_mark_eV": -10.1, "upper_mark_eV": -1.6}, "Sn 5p": {"electrons_per_atom": 3.3, "centre_eV": -3.93, "lower_mark_eV": -6.8, "upper_mark_eV": -0.7}}, "states_at_the_fermi_level_per_eV_per_atom": 0.25, "mean_states_per_eV_per_atom_in_ranges_from_the_fermi_level": {"−1.5 to 0 eV": 0.35, "−0.3 to 0 eV": 0.27, "0 to 0.3 eV": 0.24, "0 to 1.5 eV": 0.24}, "shares_at_the_fermi_level_percent": {"Sn 5p": 39, "Pd 4d": 16, "Sn 5s": 12, "Au 5d": 6, "the rest": 27}, "states_at_the_fermi_level_per_eV_per_atom_of_its_element": {"Pd 4d": 0.16, "Au 5d": 0.062, "Sn 5s": 0.12, "Sn 5p": 0.4}}, "structure": {"cell": {"a": 6.586}, "sites": [["Mg", "4a", 0, 0, 0], ["Pd", "4c", 0.25, 0.25, 0.25], ["Au", "4d", 0.75, 0.75, 0.75], ["Sn", "4b", 0.5, 0.5, 0.5]], "relaxed_in": "r²SCAN", "starting_structure": "a calculated one from the Alexandria database"}, "ground_state": {"method": "r²SCAN", "program": "our DFT code", "energy_above_hull_meV_per_atom": 92, "magnetic_order": "none"}, "notes_on_the_results": {"notes": ["Within 1.5 eV of the Fermi level the density of states, per eV and atom and averaged over about 0.1 eV, is highest (0.53) at the lower end of that range. Within 1.5 eV of the Fermi level it is lowest (0.20) at +0.85 eV."]}, "run_times": {"this_property": ["Our DFT code, r²SCAN single point with density of states (4 atoms, 9×9×9 k-mesh, 17×17×17 k-mesh for the density of states): 24 s on 4 vCPUs (Intel Xeon)."]}}